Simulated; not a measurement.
{"material": "amorphous P₁₀Te₉₀", "family": "selector and phase-change alloys", "design": {"base": "Te", "second": "P", "second_percent": 10, "third": null, "third_percent": 0, "fourth": null, "fourth_percent": 0}, "nominal_atomic_percent": {"P": 10.0, "Te": 90.0}, "method": "One cell of this glass, which learned potentials quenched from the melt and DFT then relaxed. One cell's values scatter about the glass's. The melts were cooled under a load, which was chosen to bring six trial glasses near their measured densities. So fast a quench leaves more disorder than a real glass has, and the composition may really crystallise or unmix. VASP then calculated the cells in r²SCAN+rVV10 at one k-point, without spin. A cell counts as relaxed if no force is over 0.15 eV/Å. A learned potential proposes how the ions follow a strain or a field, and directions in which it slides are pinned. That can leave one cell's modulus a fifth too high. The moduli are Voigt's averages, an upper bound. Neighbours are counted within 0.4 Å of the sum of their covalent radii but not across four-membered rings, and their means are over the atoms. The mean bond length averages each kind of bond's median. The formation energy is from the elements' crystals and molecules, whose runs had their own cutoff and k-meshes, with no correction. The electrons' responses are plain r²SCAN's. The spectrum is of independent electrons on a finer mesh, with the empty bands raised by HSE06's shift. Tauc's line is fitted where α is 100,000 to 400,000 per cm. The index is at 1550 nm, from that spectrum alone. The index leaves out the defects' absorption, below the Tauc gap or under 0.25 eV in r²SCAN. A nearly gapless cell's index can be a fifth from the others'.", "check_against_measurements": {"summary": "Against measurements on chalcogenide films and glasses, this method's mean error, and its root-mean-square error in a change, were: density 3% low and 4% (32 cases, and 1 with no value); Young's modulus 14% low and 20% (32 cases); index 7% high and 11% (18 cases); dielectric constant κ 4% high and 24% (8 cases, and 2 with no value); Tauc gap 22% low and 29% (27 cases). Over amorphous materials of all sorts, they were 1% high and 2% for 50 bond lengths, and 1% high and 13% for 53 coordination numbers. Between like materials the Tauc gap did no better than predicting no change. There were too few cases to judge dielectric constant κ. No formation energy or thermal conductivity was compared.", "properties": {"density": {"bar": "met", "least_change_taken_as_resolved": "10%"}, "Young's modulus": {"bar": "missed, with an error in a change of 20%, against a bar of 13% and 44% for predicting no change", "least_change_taken_as_resolved": "22%"}, "refractive index": {"bar": "missed, with an error in a change of 11%, against a bar of 3.5% and 22% for predicting no change", "least_change_taken_as_resolved": "13%"}, "mean bond length": {"bar": "missed, with an error in a change of 2.7% among films, against a bar of 2% and 22% for predicting no change", "least_change_taken_as_resolved": "4%"}, "mean coordination number": {"bar": "missed, with an error in a change of 13% (15% among films), against a bar of 10% and 69% for predicting no change", "least_change_taken_as_resolved": "17%"}}, "failed": {"Tauc gap, between like materials": "an error in a change of 29%, against a bar of 9% and 24% for predicting no change"}}, "atoms_in_the_cell": {"P": 10, "Te": 90}, "density_g_per_cm3": 5.542, "youngs_modulus_gpa": 17.732, "mean_coordination": 2.28, "mean_bond_length_angstrom": 2.762, "formation_energy_ev_per_atom": 0.143, "bulk_modulus_gpa": 15.117, "shear_modulus_gpa": 6.797, "failures": [], "structure_from_the_learned_potential": {"cubic_cell_side_angstrom": 15.0, "positions_angstrom": {"P": [[2.211, 3.728, 0.727], [6.117, 4.21, 2.106], [4.197, 4.921, 2.953], [4.048, 3.693, 14.377], [3.158, 2.989, 2.579], [11.722, 2.086, 9.948], [3.341, 6.226, 1.285], [4.647, 5.849, 14.566], [6.49, 5.931, 0.81], [5.459, 2.624, 0.735]], "Te": [[8.791, 12.542, 6.062], [4.925, 9.114, 5.29], [9.46, 1.065, 1.794], [12.401, 10.844, 7.261], [1.809, 2.873, 11.395], [6.432, 9.465, 7.643], [1.138, 12.996, 0.189], [10.925, 13.797, 13.0], [6.785, 0.6, 3.199], [2.046, 13.568, 8.777], [4.135, 8.49, 1.919], [11.001, 0.361, 3.984], [14.587, 7.222, 11.512], [11.05, 12.211, 10.372], [8.659, 4.009, 3.769], [6.905, 12.593, 2.992], [4.408, 12.477, 5.134], [1.938, 6.578, 10.288], [12.57, 5.431, 3.174], [6.785, 14.226, 14.602], [5.219, 14.75, 10.807], [5.365, 8.31, 11.355], [13.24, 13.221, 6.076], [4.008, 12.101, 10.261], [9.195, 9.009, 9.531], [3.15, 12.013, 2.677], [14.363, 1.666, 4.054], [9.541, 7.774, 1.956], [2.667, 6.425, 6.438], [0.182, 9.999, 8.603], [11.852, 0.672, 0.079], [4.839, 11.532, 14.26], [12.604, 4.461, 9.83], [1.575, 8.982, 3.368], [1.014, 6.654, 13.917], [3.057, 3.198, 8.847], [8.811, 14.967, 9.027], [7.941, 0.61, 5.75], [5.581, 4.817, 11.727], [4.285, 14.895, 13.447], [13.841, 12.849, 1.732], [7.021, 9.659, 3.482], [8.729, 10.122, 13.214], [5.83, 2.846, 9.89], [12.136, 6.634, 13.98], [12.881, 7.854, 8.678], [13.63, 13.152, 9.937], [13.667, 14.834, 12.179], [0.278, 12.422, 4.2], [9.987, 6.964, 7.786], [1.1, 10.939, 12.063], [11.087, 12.505, 3.629], [6.571, 12.285, 7.842], [11.917, 9.786, 11.624], [9.31, 2.65, 9.448], [7.284, 6.031, 7.41], [8.967, 9.617, 5.743], [1.943, 11.451, 6.856], [4.427, 4.347, 6.274], [1.673, 3.077, 4.751], [2.727, 9.59, 13.874], [12.136, 1.428, 7.557], [3.538, 0.187, 5.175], [5.401, 0.803, 7.08], [10.525, 5.353, 11.45], [10.89, 9.255, 0.078], [1.563, 0.14, 11.508], [6.613, 9.516, 14.988], [8.461, 5.114, 14.601], [0.421, 3.93, 7.615], [7.466, 6.353, 4.618], [14.832, 1.212, 7.843], [14.192, 7.444, 0.85], [14.216, 9.382, 5.064], [13.527, 4.106, 13.654], [1.34, 6.23, 3.954], [13.776, 6.858, 6.271], [13.798, 3.267, 1.825], [7.526, 2.405, 14.313], [1.028, 1.681, 14.946], [2.615, 14.882, 1.576], [11.112, 8.987, 3.922], [2.827, 9.037, 9.267], [7.585, 6.716, 10.732], [6.735, 10.702, 11.135], [8.052, 14.321, 11.819], [9.254, 12.218, 1.541], [11.071, 4.115, 5.099], [11.083, 2.854, 13.319], [13.698, 10.857, 13.473]]}}, "structure_relaxed_by_dft": {"cubic_cell_side_angstrom": 15.232, "positions_angstrom": {"P": [[2.193, 3.605, 0.849], [6.059, 4.107, 2.278], [4.134, 4.85, 3.067], [4.047, 3.629, 14.762], [3.077, 2.909, 2.744], [11.903, 2.303, 9.982], [3.236, 6.126, 1.395], [4.648, 5.798, 14.977], [6.438, 5.868, 1.037], [5.479, 2.553, 0.816]], "Te": [[9.071, 12.614, 5.933], [5.157, 9.284, 5.366], [9.398, 1.144, 1.899], [12.818, 11.843, 7.559], [2.108, 2.627, 11.658], [6.848, 9.65, 7.695], [1.23, 12.988, 0.391], [10.751, 14.17, 13.32], [6.705, 0.456, 3.398], [1.835, 13.113, 8.652], [3.958, 8.44, 2.04], [11.121, 0.557, 4.034], [14.933, 7.512, 11.775], [11.112, 12.435, 10.66], [8.792, 4.088, 3.906], [6.966, 12.657, 2.97], [4.245, 12.413, 5.328], [1.862, 6.467, 10.404], [12.606, 5.646, 2.938], [6.784, 14.204, 14.678], [5.061, 14.922, 10.815], [5.497, 8.424, 11.79], [14.179, 13.745, 6.033], [4.063, 12.281, 10.219], [9.206, 9.081, 9.788], [4.171, 12.073, 2.151], [14.317, 1.841, 4.129], [9.371, 8.238, 1.504], [2.763, 6.475, 6.426], [14.758, 10.348, 8.995], [11.601, 0.994, 15.215], [4.86, 11.66, 14.576], [13.019, 4.591, 10.161], [1.426, 8.97, 3.263], [0.972, 6.564, 14.139], [3.232, 3.323, 9.024], [9.151, 0.087, 9.262], [7.813, 0.464, 5.898], [5.729, 4.748, 12.044], [4.481, 15.202, 13.487], [14.023, 13.253, 1.752], [7.05, 9.612, 3.279], [9.111, 10.17, 13.319], [5.963, 2.908, 10.035], [12.26, 6.91, 14.246], [13.209, 8.032, 8.88], [13.364, 13.9, 10.04], [13.849, 0.382, 12.24], [0.175, 12.325, 4.005], [10.02, 7.156, 7.938], [1.411, 11.243, 12.157], [11.414, 12.936, 3.638], [7.078, 12.399, 7.956], [12.202, 10.119, 11.927], [9.456, 2.828, 9.511], [7.419, 6.078, 7.511], [9.416, 9.697, 5.69], [2.159, 11.104, 6.791], [4.486, 4.36, 6.384], [1.458, 3.147, 4.786], [2.813, 9.692, 14.034], [12.347, 1.743, 7.573], [3.473, 15.12, 5.383], [5.312, 0.796, 7.218], [10.787, 5.666, 11.474], [11.245, 9.669, 0.037], [1.319, 0.015, 11.624], [7.126, 9.49, 0.084], [8.465, 5.122, 15.054], [0.449, 4.044, 7.947], [7.548, 6.426, 4.764], [15.041, 1.359, 7.983], [14.477, 7.683, 0.744], [14.104, 9.38, 5.116], [13.52, 4.287, 13.962], [1.185, 6.16, 4.085], [14.354, 6.935, 6.504], [13.852, 3.371, 1.727], [7.572, 2.444, 14.667], [1.083, 1.503, 0.144], [2.766, 14.937, 1.608], [11.582, 9.124, 3.914], [3.631, 8.462, 9.634], [7.674, 6.68, 11.064], [6.786, 10.923, 11.571], [8.249, 14.64, 11.976], [9.688, 12.557, 1.599], [11.281, 4.436, 5.025], [10.962, 3.224, 13.335], [14.14, 11.525, 13.382]]}}, "run_times": ["melt and quench on a learned NEP in LAMMPS, and an anneal on PET-MAD-S 1.6, 6 runs (100 atoms): 1,084 to 1,368 s each on 4 vCPUs (AMD EPYC).", "r²SCAN+rVV10 relaxation in VASP, 6 runs (100 atoms): 1,419 to 3,103 s each on 16 vCPUs (AMD EPYC, Intel Xeon).", "a step, with no result, 4 runs: 63 to 153 s each on 16 vCPUs (AMD EPYC, Intel Xeon).", "r²SCAN+rVV10 elastic constants in VASP, 5 runs (100 atoms): 1,544 to 4,455 s each on 16 vCPUs (AMD EPYC).", "HSE06 levels in VASP, 4 runs (100 atoms): 204 to 353 s each on 16 vCPUs (AMD EPYC, Intel Xeon).", "r²SCAN optical spectrum in VASP, 4 runs (100 atoms): 507 to 1,051 s each on 16 vCPUs (AMD EPYC, Intel Xeon).", "r²SCAN+rVV10 elastic constants in VASP, with no result: 325 s on 16 vCPUs (AMD EPYC)."]}